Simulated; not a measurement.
{"formula": "Rb2K3BaBr6", "space_group": "C2/m", "property": "orbital make-up of the electronic states", "method": {"name": "r²SCAN+rVV10, with Löwdin's projections of the states", "program": "our DFT code", "known_error": "In our tests on 61 crystals, our DFT code and VASP agreed within 0.05 eV on a centre and 1 point on a share nine times in ten, but another choice of orbitals often changes a share by 10 to 60% of itself, and typically moves a centre by 0.1 eV, or by 0.3 for an early metal's d and 0.7 for a metal's p."}, "notes": ["Our DFT code projects the states on free atoms' orbitals, made orthogonal by Löwdin's method, and our own script averages over energy, so counts and shares are approximate.", "A shell's centre is the mean energy of the middle 80% of its filled states, over all its element's atoms, and its marks are the means around their 10% and 90% points. Its count includes its share of the bonds, so a formally empty shell has one too.", "Energies are from the Fermi level, and states are counted down to −17 eV. A shell may have gaps between its marks, so its centre is a mean and needn't be a level. Weight in a distant band can pull a mark far out, and the centre too.", "Densities of states are of both spins, and are converged to about 5%, except beside narrow peaks and in dips. Those at the Fermi level are averaged over about 0.1 eV, so beside a steep edge they take in its tail.", "The empty d shells of Rb and K aren't projected on, though those of Ca, Sr and Ba are. So the other atoms' figures take in part of that weight, and can read up to about a fifth higher than they would beside one of those three.", "The rest of the states lies in shells that aren't named, such as most elements' outer s, or in no orbital, as between the atoms. Most metals' empty p shells aren't projected on, so their neighbours' counts and shares take in part of that weight.", "The empty d shell of Ba is projected on for the shares, and not for the counts.", "The d shell of Ba is wide enough to take in part of the neighbours' states, so its weight at the Fermi level can be too high.", "These states are calculated without spin–orbit coupling, which would split Ba 5p, Br 4p and Rb 4p."], "structure": {"cell": {"a": 20.646, "b": 4.523, "c": 9.844, "beta": 103.94}, "sites": [["Rb", "4i", 0.3333, 0, 0.1639], ["K", "2a", 0, 0, 0], ["K", "4i", 0.3318, 0, 0.6679], ["Ba", "2c", 0, 0, 0.5], ["Br", "4i", 0.1643, 0, 0.5727], ["Br", "4i", 0.1639, 0, 0.0923], ["Br", "4i", 0.4963, 0, 0.7553]], "relaxed_in": "r²SCAN+rVV10", "starting_structure": "a calculated one from the Alexandria database"}, "values": {"filled_shells": {"Rb 4p": {"electrons_per_atom": 6.0, "centre_eV": -14.15, "lower_mark_eV": -14.2, "upper_mark_eV": -14.1}, "K 3p": {"electrons_per_atom": 5.8, "centre_eV": -16.83, "lower_mark_eV": -16.9, "upper_mark_eV": -16.7}, "Ba 5p": {"electrons_per_atom": 5.8, "centre_eV": -15.8, "lower_mark_eV": -15.9, "upper_mark_eV": -15.7}, "Br 4p": {"electrons_per_atom": 5.8, "centre_eV": -6.02, "lower_mark_eV": -6.5, "upper_mark_eV": -5.7}}, "states_at_the_fermi_level_per_eV_per_atom": 0.27, "mean_states_per_eV_per_atom_in_ranges_from_the_fermi_level": {"−1.5 to 0 eV": 0.056, "−0.3 to 0 eV": 0.19, "0 to 0.3 eV": 0.4, "0 to 1.5 eV": 0.55}, "shares_at_the_fermi_level_percent": {"Ba 5d": 56, "Br 4p": 5, "the rest": 39}, "states_at_the_fermi_level_per_eV_per_atom_of_its_element": {"Ba 5d": 1.85, "Br 4p": 0.025}}, "ground_state": {"method": "r²SCAN+rVV10", "program": "our DFT code", "energy_above_hull_meV_per_atom": 59, "magnetic_order": "none"}, "notes_on_the_results": {"notes": ["Within 1.5 eV of the Fermi level the density of states, per eV and atom and averaged over about 0.1 eV, is highest (1.02) at the upper end of that range. Unaveraged, it is under 0.002, as in a gap or a very light band, from about −5.39 to −0.69 eV.", "The remaining notes are on the crystal's structure and ground state.", "The ground state's Fermi level lies about 0.7 eV above a gap of about 4.7 eV, with 1 electron between them for every 12 atoms."]}, "run_times": {"this_property": ["Our DFT code, r²SCAN+rVV10 single point with density of states, 2 runs (12 atoms, 256 k-points, 1,575-point k-mesh for the density of states): 1.7 to 2.0 min each on 16 vCPUs (Intel Xeon).", "Of these, the runs added for the analysis of the shells (methods run: r²SCAN+rVV10) used 28 vCPU-minutes.", "Of these, the runs added for the analysis of the Fermi level (methods run: r²SCAN+rVV10) used 33 vCPU-minutes.", "A calculation may also rest on runs that weren't added for it."]}}